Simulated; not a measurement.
{"formula": "Ba2NbF8", "space_group": "Cm", "property": "Bader charges", "method": {"name": "r²SCAN, with Bader's analysis of the density", "program": "our DFT code", "known_error": "In our tests on over 100 crystals, our DFT code's and VASP's mean charges of an element differed by 0.01 e in the median, and by about 0.3 e at most, in perchlorates, where our DFT code's match a calculation with all the electrons."}, "notes": ["Sites are numbered by element in the order of the structure's list, and are given only where an element's atoms differ by 0.05 e or more.", "A Bader charge is not an oxidation state: in a salt it's usually smaller, and in an alloy it also counts how the atoms share the space.", "Our own script averages the atoms' charges, and gives any maximum of the density on a bond between two like atoms of a non-metal or metalloid to those atoms.", "The remaining notes are on the crystal's structure and ground state.", "r²SCAN can choose the wrong magnetic order, or give one to a crystal that really has none."], "caution": "The crystal's structure or ground state is in some doubt; see the notes after the results.", "structure": {"cell": {"a": 6.383, "b": 15.498, "c": 4.175, "beta": 124.74}, "sites": [["Ba", "4b", 0, 0.165, 0], ["Nb", "2a", 0.4882, 0, 0.0514], ["F", "2a", 0.1749, 0, 0.0623], ["F", "2a", 0.6073, 0, 0.6645], ["F", "4b", 0.2689, 0.4139, 0.3122], ["F", "4b", 0.2888, 0.1034, 0.7391], ["F", "4b", 0.5002, 0.2312, 0.4941]], "relaxed_in": "r²SCAN", "starting_structure": "a calculated one from the Alexandria database"}, "values": {"mean_charges_e": {"Ba": 1.74, "Nb": 2.73, "F": -0.78}, "charges_of_unlike_sites_e": {"F1": -0.75, "F2": -0.76, "F3": -0.75, "F4": -0.75, "F5": -0.85}, "mean_basin_volumes_Å3": {"Ba": 23.2, "Nb": 10.4, "F": 14.1}}, "ground_state": {"method": "r²SCAN", "program": "our DFT code", "energy_above_hull_meV_per_atom": 55, "magnetic_order": "antiferromagnetic"}, "notes_on_the_results": {"notes": ["The remaining notes are on the crystal's structure and ground state.", "Without a U, the gap in r²SCAN of a compound with moments on an open d shell can be several times too narrow."]}, "run_times": {"this_property": ["Our DFT code, r²SCAN single point with Bader charges (22 atoms, 144 k-points, spin-polarised): 84 s on 16 vCPUs (AMD EPYC)."]}}